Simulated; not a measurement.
{"property": "binding energies and charge levels of a defect pair", "host": "wurtzite AlN", "formula": "AlN", "space_group": "P6_3mc", "defect": "Ti on a site of Al next to Y on a site of Al", "symbol": "Ti_Al–Y_Al", "method": "The defects' values and the gaps are calculated by DFT, and not measured. The main ones are the hybrid HSE06's, with PBE0's and r²SCAN's beside them where those were obtained. The program is the DFT code, a plane-wave PAW code, at 420 eV, with one mean-value k-point in each supercell. In every functional the cell is held at r²SCAN's lattice, and the host's sites and the distances between them are r²SCAN's. At each charge r²SCAN relaxed many starts in the small cell (sites, bonds made or broken, spins and random moves), and the best of those in the main cell. HSE06 then relaxed the best few at the charges that might be stable, with further starts where a carrier might settle on one atom. PBE0, whose gap is wider, relaxed HSE06's lowest states again. Charged cells have Kumagai and Oba's correction (Phys. Rev. B 89, 195205), by our own code, with the static permittivity. Band edges are the perfect crystal's in the same functional, a hybrid's from a coarse mesh plus r²SCAN's change to a fine one, and they aren't shifted to the measured gap. As a check of the size, r²SCAN's lowest structures were relaxed again in the large cell. There is no spin–orbit coupling, dispersion term or vibrational energy. Each run's spin is collinear and fixed. Open shells with no net spin were tried only on dangling bonds in a covalent crystal, or where some moments had turned over by themselves. Holes on separate anions were mostly tried only with parallel spins, so their net spin is undecided.", "known_error": "Against 60 measured levels of pairs, most of them in Si and none a deep one in an oxide, this method's HSE06 missed by 0.09 eV on average and by at most 0.42, so close levels or spins may be in the wrong order, and 14 of the 60 came out metastable or at or beyond a band's edge. Against 18 measured binding energies HSE06 missed by 0.21 eV on average and by at most 0.74, nearly always binding too strongly. Other functionals' values weren't checked against measurements. Levels in wide-gap oxides and nitrides are probably less sure, since they move with the share of exact exchange. The large cell moved about 95% of r²SCAN's levels and bindings by 0.09 eV or less, though it tends to move a layered host's further. Searching 61 defects again, with three times the random moves, found a lower state in HSE06 for 5 of them, by 0.2 to 0.5 eV, and at 7 of 183 stable charges.", "definitions": "The two parts are nearest neighbours of their kinds of site, and an interstitial lies beside its partner or on an atom beside it. A binding energy is the separate parts' energy less the pair's, so it's positive where they attract. At a fixed charge the parts share it in the cheapest way that their counted states allow, which may leave a hole (h⁺) or an electron (e⁻) to the crystal. At a given Fermi level each has its own stable charge, and electrons come and go at that level. A neutral defect is the lowest of its neutral state and its charged ones with their carriers given to the crystal, at the band's edge or self-trapped. Each charge has the lowest sites, shape and spin that were found for it, so a level may join states on unlike sites. Levels are thermodynamic. Stable charges, structures and unlabelled values are HSE06's. A level at or just beyond an edge is of a localised state, and may lie inside the real gap, above all where HSE06's is too narrow. Another functional's values are for the same charges, from its own valence band, and may lie outside its own gap. They're left out where no such state was obtained in it, or its lowest isn't counted. A state isn't counted if a carrier has over 30% of its weight spread on the far half of the atoms, so shallow, hydrogen-like levels are missing, and such a donor or acceptor shows as charged across the gap. Nor is one in which the host breaks down at an extreme charge, by joining its anions with more holes than the parts bring or by further atoms leaving their sites, though most that have a milder charge's shape do count, as do most pairs with v_O at +2. Such states weren't searched in full. A state's energy is its cell's less the perfect cell's, with its electrons exchanged at the valence band's top and no reservoir for its atoms. Its nearest atoms are in Å from its middle. An atom's moment is the spin in its share of the cell, which can be a neighbour's dangling bond's. A small v is a vacancy.", "notes_with_values_in_HSE06_unless_they_name_another_method": [], "band_gap_eV": {"HSE06": 5.6, "PBE0": 6.32, "r2SCAN": 4.88}, "binding_energies": {"at_fixed_charge": [{"reaction": "Ti_Al(+1) + Y_Al(0) → Ti_Al–Y_Al(+1)", "binding_eV": {"HSE06": 0.12, "PBE0": 0.12, "r2SCAN": 0.13, "r2SCAN_in_the_large_cell": 0.14}}, {"reaction": "Ti_Al(0) + Y_Al(0) → Ti_Al–Y_Al(0)", "binding_eV": {"HSE06": 0.14, "PBE0": 0.14, "r2SCAN": 0.19, "r2SCAN_in_the_large_cell": 0.21}}, {"reaction": "Ti_Al(-1) + Y_Al(0) → Ti_Al–Y_Al(-1)", "binding_eV": {"HSE06": 0.22, "PBE0": 0.22, "r2SCAN": 0.29, "r2SCAN_in_the_large_cell": 0.31}}], "by_fermi_level_in_HSE06": [{"fermi_level": "the valence band's top", "reaction": "Ti_Al(+1) + Y_Al(+1) + e⁻ → Ti_Al–Y_Al(+1)", "binding_eV": {"HSE06": 0.01}}, {"fermi_level": "mid-gap", "reaction": "Ti_Al(+1) + Y_Al(0) → Ti_Al–Y_Al(+1)", "binding_eV": {"HSE06": 0.12}}, {"fermi_level": "the conduction band's bottom", "reaction": "Ti_Al(-1) + Y_Al(0) → Ti_Al–Y_Al(-1)", "binding_eV": {"HSE06": 0.22}}], "between_neutral_defects_in_HSE06": {"binding_eV": {"HSE06": 0.14}, "with_their_carriers_in_the_crystal": []}, "further_apart_in_r2SCAN": {"charge": 1, "about": "Some pairings beyond nearest neighbours, on the nearest pair's kinds of site, each relaxed once at its spin, with no search. A negative energy means that it's bound more strongly.", "pairings": [{"sites_apart_Å": 4.37, "energy_above_the_nearest_pair_eV": {"r2SCAN": 0.13}}, {"sites_apart_Å": 4.37, "energy_above_the_nearest_pair_eV": {"r2SCAN": 0.14}}, {"sites_apart_Å": 4.37, "energy_above_the_nearest_pair_eV": {"r2SCAN": 0.15}}]}}, "stable_charges_in_HSE06": [1, 0, -1], "charge_transition_levels": [{"transition": "(+1/0)", "above_valence_band_eV": {"HSE06": 3.55, "PBE0": 3.92, "r2SCAN": 3.19, "r2SCAN_in_the_large_cell": 3.18}, "below_conduction_band_in_HSE06_eV": 2.05}, {"transition": "(0/-1)", "above_valence_band_eV": {"HSE06": 4.87, "PBE0": 5.25, "r2SCAN": 4.3, "r2SCAN_in_the_large_cell": 4.29}, "below_conduction_band_in_HSE06_eV": 0.73}], "parts_alone": {"Ti_Al": {"stable_charges_in_HSE06": [1, 0, -1], "charge_transition_levels": [{"transition": "(+1/0)", "above_valence_band_eV": {"HSE06": 3.56, "PBE0": 3.93, "r2SCAN": 3.25, "r2SCAN_in_the_large_cell": 3.25}, "below_conduction_band_in_HSE06_eV": 2.04}, {"transition": "(0/-1)", "above_valence_band_eV": {"HSE06": 4.95, "PBE0": 5.33, "r2SCAN": 4.4, "r2SCAN_in_the_large_cell": 4.38}, "below_conduction_band_in_HSE06_eV": 0.65}]}, "Y_Al": {"stable_charges_in_HSE06": [1, 0], "charge_transition_levels": [{"transition": "(+1/0)", "above_valence_band_eV": {"HSE06": 0.12, "PBE0": 0.48, "r2SCAN": -0.23, "r2SCAN_in_the_large_cell": -0.25}, "below_conduction_band_in_HSE06_eV": 5.48}], "levels_at_or_just_beyond_an_edge_in_HSE06": [{"transition": "(0/-1)", "above_valence_band_eV": {"HSE06": 5.86, "PBE0": 6.24, "r2SCAN": 5.24, "r2SCAN_in_the_large_cell": 5.26}, "below_conduction_band_in_HSE06_eV": -0.26, "below_conduction_band_in_PBE0_eV": 0.08}]}}, "states": [{"method": "HSE06", "charge": 2, "stable_for_fermi_levels_eV": null, "net_spin_μB": 1, "structure": "One Ti lies on a 4-fold site of Al, with 4 N at 1.89 to 1.92 Å. One Y lies on a 4-fold site of Al, with 5 N at 2.12 to 2.76 Å. Those two atoms are 3.29 Å apart. Its largest moments, in μB, are 0.68 on N.", "energy_eV": {"HSE06": -5275.167}, "of_which_Kumagai_Oba_correction_eV": 1.197}, {"method": "HSE06", "charge": 1, "stable_for_fermi_levels_eV": [0.0, 3.55], "net_spin_μB": 0, "structure": "One Y lies on a 4-fold site of Al, with 5 N at 2.14 to 2.95 Å. One Ti lies on a 4-fold site of Al, with 4 N at 1.87 to 1.95 Å. Those two atoms are 3.17 Å apart.", "energy_eV": {"HSE06": -5275.463}, "of_which_Kumagai_Oba_correction_eV": 0.413, "nearest_atoms": ["Y -0.81 -0.47 1.28", "Ti 0.81 0.47 -1.28", "N 0.99 0.58 0.58", "N 2.36 -0.50 -1.79", "N 0.75 2.30 -1.79", "N -0.84 -0.49 -1.67", "N -2.58 0.56 0.66", "N -0.81 -2.52 0.65", "N -0.81 -0.47 3.46"], "next_state_found": {"method": "HSE06", "higher_by_eV": {"HSE06": 0.05}, "net_spin_μB": 0, "structure": "One Ti lies on a 4-fold site of Al, with 4 N at 1.85 to 1.93 Å. One Y lies on a 4-fold site of Al, with 5 N at 2.14 to 2.91 Å. Those two atoms are 3.22 Å apart."}}, {"method": "HSE06", "charge": 0, "stable_for_fermi_levels_eV": [3.55, 4.87], "net_spin_μB": 1, "structure": "One Y lies on a 4-fold site of Al, with 5 N at 2.16 to 2.90 Å. One Ti lies on a 4-fold site of Al, with 4 N at 1.96 to 2.05 Å. Those two atoms are 3.14 Å apart. Its largest moments, in μB, are 0.82 on Ti.", "energy_eV": {"HSE06": -5271.917}, "of_which_Kumagai_Oba_correction_eV": 0, "nearest_atoms": ["Y -0.80 -0.47 1.26", "Ti 0.80 0.47 -1.26", "N 2.40 -0.57 -1.72", "N 0.71 2.37 -1.72", "N 1.00 0.58 0.74", "N -0.94 -0.55 -1.63", "N -2.61 0.56 0.72", "N -0.83 -2.56 0.72", "N -0.83 -0.48 3.48"], "next_state_found": {"method": "HSE06", "higher_by_eV": {"HSE06": 0.13}, "net_spin_μB": 1, "structure": "One Y lies on a 4-fold site of Al, with 5 N at 2.15 to 2.88 Å. One Ti lies on a 4-fold site of Al, with 4 N at 1.95 to 2.01 Å. Those two atoms are 3.19 Å apart. Its largest moments, in μB, are 0.86 on Ti."}}, {"method": "HSE06", "charge": -1, "stable_for_fermi_levels_eV": [4.87, 5.6], "net_spin_μB": 2, "structure": "One Y lies on a 4-fold site of Al, with 5 N at 2.12 to 2.80 Å. One Ti lies on a 4-fold site of Al, with 5 N at 2.04 to 2.69 Å. Those two atoms are 3.11 Å apart. Its largest moments, in μB, are 1.49 on Ti.", "energy_eV": {"HSE06": -5267.048}, "of_which_Kumagai_Oba_correction_eV": -0.0, "nearest_atoms": ["Y -0.77 -0.45 1.27", "Ti 0.77 0.45 -1.27", "N 2.50 -0.58 -1.63", "N 0.75 2.47 -1.63", "N -1.01 -0.59 -1.52", "N 1.03 0.60 0.89", "N -2.61 0.60 0.82", "N -0.80 -2.58 0.82", "N -0.80 -0.46 3.54"], "next_state_found": {"method": "HSE06", "higher_by_eV": {"HSE06": 0.03}, "net_spin_μB": 2, "structure": "One Ti lies on a 4-fold site of Al, with 4 N at 2.04 to 2.18 Å. One Y lies on a 4-fold site of Al, with 5 N at 2.17 to 2.97 Å. Those two atoms are 2.92 Å apart. Its largest moments, in μB, are 1.44 on Ti and 0.15 on Y."}}, {"method": "HSE06", "charge": -2, "stable_for_fermi_levels_eV": null, "net_spin_μB": 3, "structure": "One Ti lies on a 4-fold site of Al, with 4 N at 2.05 to 2.15 Å. One Y lies on a 4-fold site of Al, with 5 N at 2.16 to 2.92 Å and 1 Ti at 2.74 Å. Those two atoms are 2.74 Å apart. Its largest moments, in μB, are 1.65 on Ti and 0.31 on Y.", "energy_eV": {"HSE06": -5261.234}, "of_which_Kumagai_Oba_correction_eV": 0.387}, {"method": "HSE06", "charge": -3, "stable_for_fermi_levels_eV": null, "net_spin_μB": 2, "structure": "One Ti lies on a 4-fold site of Al, with 4 N at 2.03 to 2.22 Å. One Y lies on a 4-fold site of Al, with 5 N at 2.16 to 2.95 Å and 1 Ti at 2.68 Å. Those two atoms are 2.68 Å apart. Its largest moments, in μB, are 1.25 on Ti and 0.20 on Y.", "energy_eV": {"HSE06": -5254.748}, "of_which_Kumagai_Oba_correction_eV": 1.163}], "search": {"charges_tried": [-3, -2, -1, 0, 1, 2, 3], "r2SCAN_relaxations_in_the_small_cell": 400, "r2SCAN_relaxations_in_the_main_cell": 42, "HSE06_relaxations": 18}, "host_crystal": {"lattice": "relaxed in r²SCAN", "primitive_cell_Å": ["3.1066 0.0000 0.0000", "-1.5533 2.6904 0.0000", "0.0000 0.0000 4.9785"], "atoms_Å": ["Al 0.0000 1.7936 0.0010", "Al 1.5533 0.8968 2.4902", "N 0.0000 1.7936 1.9008", "N 1.5533 0.8968 4.3900"], "static_permittivity_in_r2SCAN_xx_yy_zz": [7.7, 7.7, 9.1], "supercells": {"small": {"atoms": 72, "nearest_image_Å": 9.6}, "main": {"atoms": 160, "nearest_image_Å": 12.4, "matrix": [[-4, 0, 0], [1, -2, 2], [2, 5, 0]], "k_point": [0.188, 0.145, 0.25]}, "large": {"atoms": 320, "nearest_image_Å": 15.9}}}, "run_times": ["search of many r²SCAN relaxations, four at a time, in the small cell, 10 runs (72 atoms): 343 to 1,196 s each on 16 vCPUs (AMD EPYC).", "r²SCAN relaxation, in the main cell, 46 runs: 26 to 193 s each on 8 vCPUs (AMD EPYC).", "HSE06 band edges, in the primitive cell (4 atoms): 8 s on 32 vCPUs (AMD EPYC).", "r²SCAN band edges, in the primitive cell, 2 runs (4 atoms): 6 to 10 s each on 32 vCPUs (AMD EPYC).", "HSE06 relaxation, in the main cell, 19 runs: 5 to 13 s each on one H100.", "r²SCAN relaxation, in the large cell: 29 s on 32 vCPUs (AMD EPYC).", "r²SCAN relaxation, in the large cell, 3 runs: 5 to 6 s each on one H100.", "PBE0 relaxation, in the main cell, 4 runs: 4 to 7 s each on one H100.", "PBE0 band edges, in the primitive cell (4 atoms): 9 s on 32 vCPUs (AMD EPYC)."]}